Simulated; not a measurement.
{"formula": "Ba2Sc2Ge2O", "space_group": "I4/mmm", "property": "Bader charges", "method": {"name": "r²SCAN+rVV10, with Bader's analysis of the density", "program": "our DFT code", "known_error": "In our tests on over 100 crystals, our DFT code's and VASP's mean charges of an element differed by 0.01 e in the median, and by about 0.3 e at most, in perchlorates, where our DFT code's match a calculation with all the electrons."}, "notes": ["A Bader charge is not an oxidation state: in a salt it's usually smaller, and in an alloy it also counts how the atoms share the space.", "Our own script averages the atoms' charges, and gives any maximum of the density on a bond between two like atoms of a non-metal or metalloid to those atoms.", "Electrons between the atoms, as in an electride, count as an atom's unless the density has a maximum there."], "caution": "The crystal's structure or ground state is in some doubt; see the notes after the results.", "values": {"mean_charges_e": {"Ba": 1.16, "Sc": 1.62, "Ge": -2.04, "O": -1.49}, "mean_basin_volumes_Å3": {"Ba": 30.0, "Sc": 11.4, "Ge": 37.4, "O": 13.7}}, "structure": {"cell": {"a": 4.438, "c": 17.373}, "sites": [["Ba", "4e", 0, 0, 0.1698], ["Sc", "4c", 0, 0.5, 0], ["Ge", "4e", 0, 0, 0.3914], ["O", "2a", 0, 0, 0]], "relaxed_in": "r²SCAN+rVV10", "starting_structure": "a calculated one from the Alexandria database"}, "ground_state": {"method": "r²SCAN+rVV10", "program": "our DFT code", "energy_above_hull_meV_per_atom": 0, "magnetic_order": "none"}, "notes_on_the_results": {"notes": ["The remaining notes are on the crystal's structure and ground state.", "The ground state's bands, in r²SCAN+rVV10, touch or overlap only slightly, and that functional can close a real gap."]}, "run_times": {"this_property": ["Our DFT code, r²SCAN+rVV10 single point with Bader charges (7 atoms, 512 k-points): 27 s on 4 vCPUs (AMD EPYC)."]}}